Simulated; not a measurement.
{"formula": "LiGeSe2", "space_group": "P-1", "property": "point defect", "of": {"defect": "I on Se's site", "site": ["Se", "2i", 0.2605, 0.6643, 0.0712]}, "method": {"name": "DD-RSH-CAM supercell at one k-point, with the atoms held where r²SCAN left them after a search in PBEsol, and corrected for its size", "program": "VASP 6.6.1, with our DFT code for the band gap and the permittivities, and pydefect 0.10.1 for the correction", "known_error": "Seventeen donors' levels were 0.19 eV from measured ones on average, but the six deeper than 0.1 eV were 0.4 off and the worst 1.7."}, "notes": ["VASP then ran DD-RSH-CAM on four of the defect's structures and on the perfect cell, with the atoms held. Those are the states that were stable in r²SCAN or might become so, and the hybrid hasn't tested any other charge. The valence-band top is the perfect cell's highest level, moved by r²SCAN's step from its k-point to the true top, and the gap of 2.6 eV is DD-RSH-CAM's by our DFT code. DD-RSH-CAM's share of exact exchange falls from 100% at short range to 17% at long range, which is the inverse of the crystal's electronic permittivity, and is half way between at 0.4 Å.", "Only the nearest neighbours are listed, so longer bonds may be left out.", "The remaining notes are on the crystal's structure and ground state.", "The gap in r²SCAN is typically 20 to 30% too narrow, by our tests."], "caution": "Some of these results are doubtful; see the notes after them.", "structure": {"cell": {"a": 6.873, "b": 8.739, "c": 10.722, "alpha": 74.21, "beta": 76.09, "gamma": 68.93}, "sites": [["Li", "1a", 0, 0, 0], ["Li", "1f", 0.5, 0, 0.5], ["Li", "2i", 0.0093, 0.3525, 0.6913], ["Li", "2i", 0.4697, 0.3136, 0.176], ["Ge", "2i", 0.0405, 0.0275, 0.2948], ["Ge", "2i", 0.0521, 0.742, 0.5962], ["Ge", "2i", 0.0674, 0.616, 0.947], ["Se", "2i", 0.231, 0.3289, 0.4197], ["Se", "2i", 0.2391, 0.1417, 0.0957], ["Se", "2i", 0.2438, 0.0181, 0.7482], ["Se", "2i", 0.2605, 0.6643, 0.0712], ["Se", "2i", 0.2735, 0.5305, 0.7441], ["Se", "2i", 0.2945, 0.7849, 0.3965]], "relaxed_in": "r²SCAN", "starting_structure": "a measured one from the Crystallography Open Database"}, "values": {"host_band_gap_eV": 2.6, "stable_charges": [1, -1], "further_charges_may_be_stable": true, "transition_levels": [{"charges": "+1/-1", "above_valence_band_eV": 1.93, "below_conduction_band_eV": 0.67}]}, "ground_state": {"method": "r²SCAN", "program": "our DFT code", "energy_above_hull_meV_per_atom": 0, "magnetic_order": "none"}, "notes_on_the_results": {"notes": ["Charges from +1 to −1 were calculated, in a supercell of 72 atoms whose images lie 11.8 Å apart. There, at one mean-value k-point, away from Γ, VASP relaxed 13 defect structures with PBEsol, and then, with r²SCAN, the best at each charge that the defect held. A relaxation stops, often at its first step in the second functional, once it is predicted to gain under 4 meV more in the first or 8 meV in the second, and that gain is counted. One that runs out of steps may have up to 50 meV left. The size correction (after Kumagai and Oba) uses a static permittivity of 11 to 22 by axis. Of three sites it is on the one that is lowest at a charge of +1, by 0.03 and 0.70 eV in PBEsol. Its other charges were started only there, and on another site its levels may differ. Of the six sites that Se has, only three were calculated.", "As the Fermi level rises through the gap, the defect's charge goes from +1 to −1. (+1/−1) lies 1.93 eV above the valence-band top and 0.67 eV below the conduction-band bottom. It takes more than one electron at once, but there the charge 0 lies 0.07 eV higher, so near that a negative U isn't shown.", "Counting from the valence-band top, the study from r²SCAN's energies, in HSE06's gap of 2.1 eV, has (+1/0) at 1.42 eV; (0/−1) at 1.60 eV. That puts (+1/0) 0.65 eV and (0/−1) 0.46 eV below HSE06's conduction-band bottom. That study's energy at a charge of 0 isn't plain r²SCAN's, whose self-interaction tends to spread a carrier. The trapped electron's energy is taken from its orbital, as calculated in the same structure without that carrier. Not all of that study's levels are settled.", "At a charge of +1, it has 1 Ge at 2.61 Å and 3 Li at 3.05 to 3.16 Å, where Se had 1 Ge at 2.30 Å and 3 Li at 2.77 to 2.85 Å. At a charge of −1, it has 4 Li at 3.01 to 3.32 Å, 1 Ge at 3.14 Å and 3 Se at 3.32 to 3.60 Å, where Se had 1 Ge at 2.30 Å and 4 Li at 2.77 to 2.91 Å, and lies 0.9 Å off the site.", "With self-interaction taken out, the study in r²SCAN traps an electron 0.65 eV from the conduction-band bottom, at a charge of 0. Methods can differ by half an eV or more on such a carrier, even on one structure."]}, "run_times": {"this_property": ["Our DFT code, r²SCAN DFPT permittivity and Born charges with their ground state (24 atoms, 30 k-points, further k-points of its own for the field's response): 5.7 min on 16 vCPUs (Intel Xeon).", "Our DFT code, RPA@r²SCAN dielectric matrix at one q-point with its ground state (24 atoms, 2 k-points, 2,382 empty bands, 100 eV screening cutoff): 4.1 min on 16 vCPUs (Intel Xeon).", "Our DFT code, DD-RSH-CAM single point (24 atoms, 18 k-points): 3.0 min on 32 vCPUs (Intel Xeon).", "Our DFT code, DD-RSH-CAM's screened stand-in single point with band energies (24 atoms, 18 k-points, bands at 4 k-points): 4.7 min on 32 vCPUs (Intel Xeon).", "Our DFT code, r²SCAN single point (24 atoms, 18 k-points): 18 s on 4 vCPUs (AMD EPYC).", "Our DFT code, HSE06 single point with band energies (24 atoms, 18 k-points, bands at 4 k-points): 3.5 min on 32 vCPUs (AMD EPYC).", "Our DFT code, r²SCAN single point with band energies (24 atoms, 48 k-points, bands at 4 k-points): 17 s on 16 vCPUs (AMD EPYC).", "Our DFT code, r²SCAN DFPT Γ-point phonons, permittivity and Born charges with their ground state (24 atoms, 30 k-points, further k-points of its own for the field's response): 5.2 min on 16 vCPUs (AMD EPYC).", "Our DFT code, r²SCAN DFPT Γ-point phonons with their ground state (24 atoms, 120 k-points): 8.8 min on 16 vCPUs (AMD EPYC).", "pydefect, finite-size charge corrections, 29 runs: 2 to 5 s each on 4 vCPUs (AMD EPYC), summing to 92 s.", "Its runs, timed or not, include those on the perfect crystal, and the semilocal search for the defect's structures."]}}